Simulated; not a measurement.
{"formula": "CaCo5Ge3", "space_group": "Cmcm", "property": "band gap", "method": {"name": "HSE06, without phonons or spin–orbit coupling", "program": "dft", "known_error": "In our tests HSE06 closed several narrow gaps, of up to 0.3 eV, and an optical one of 0.75 eV. A zero can also be false where the real crystal has a lower symmetry."}, "notes": ["The remaining notes are on the crystal's structure and ground state.", "r²SCAN puts the magnetic metals Cr, Fe and Co too low in energy beside many of their compounds, so one that has been made can seem unstable, most of all where that element is among its competing phases.", "r²SCAN can give a metal moments that are too large, or that the real one lacks, and can choose the wrong order."], "values": {"band_gap_eV": 0.0}, "structure": {"cell": {"a": 3.948, "b": 12.532, "c": 10.686}, "sites": [["Ca", "4c", 0, 0.2021, 0.25], ["Co", "4a", 0, 0, 0], ["Co", "8f", 0, 0.1839, 0.555], ["Co", "8f", 0, 0.4619, 0.1397], ["Ge", "4c", 0, 0.9034, 0.25], ["Ge", "8f", 0, 0.3654, 0.5505]], "relaxed_in": "r²SCAN", "starting_structure": "a calculated one from the Alexandria database"}, "ground_state": {"method": "r²SCAN", "program": "dft", "energy_above_hull_meV_per_atom": 69, "band_gap_eV": 0.0, "magnetic_order": "ferromagnetic"}, "notes_on_the_results": {"notes": ["Neither spin has a gap at the Fermi level in HSE06."]}, "run_times": {"this_property": ["HSE06 single point with band energies (18 atoms, 96 k-points, bands at 6 k-points, spin-polarised): 3.3 min on 32 vCPUs (Intel Xeon).", "HSE06 single point (18 atoms, 96 k-points, spin-polarised): 5.2 min on 16 vCPUs (Intel Xeon).", "Together these used 3.2 vCPU-hours."]}}